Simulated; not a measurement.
{"material": "amorphous Ba₀.₈Si₀.₂O₁.₂ on GaN", "family": "amorphous insulators on GaN and silicon carbide", "design": {"channel": "GaN", "host": "Ba", "guest": "Si", "share": 0.2, "nitrogen": 0}, "what": "one cell of amorphous Ba₀.₈Si₀.₂O₁.₂", "formula": "Ba36O54Si9", "method": "Quenched from the melt with the learned potential PET-MAD, which also gave the vibrations, and relaxed with its cell in r²SCAN (our DFT code). The gap with vibrations is from one snapshot, so its difference from the gap at rest is noisy. A gap is at Γ. It passes over one filled level for every 20 anions, and up to as many empty ones that are spread over fewer than ten atoms. Our DFT code is version 0.2.0, and VASP is version 6.6.1, in our patched build r10. PET-MAD gives forces in two ways, as the gradient of its energy and by a quicker direct prediction, which needn't agree with it. This cell was quenched with the gradient, and the glasses in the method's own check against measurements with the direct forces. The optical permittivity is from r²SCAN in VASP.", "check_against_measurements": {"summary": "Barriers for holes were compared with 18 photoemission values from three groups, mostly of simple oxides on GaN. A change of insulator within one group's values was 0.63 eV off, against 1.03 eV for predicting no change, but among the metal oxides alone it was hardly better than predicting no change. Barriers for electrons failed the same check (1.6 eV off, no better than no change), and oxynitrides, the interface's own dipole and the other properties are unchecked.", "properties": {"barrier for holes": {"bar": "missed, with an error in a change of 0.63 eV, where 0.5 was allowed and predicting no change gives 1.03", "least_change_taken_as_resolved": "0.65 eV"}}, "failed": {"barrier for electrons": "an error in a change of 1.63 eV, against a bar of 0.50 and 1.60 for predicting no change"}}, "known_limit": "Against 12 measured cases on GaN and SiC, ten of this method's conduction edges were within about 0.8 eV, as often high as low. MgO's was about 3 eV too low, and that of an oxide of Al and Ti 1.5 eV too high. So a change in the barrier for electrons between insulators was no better than predicting none.", "caveats": ["By our own rule, a cell is partly crystallised if its cations' strongest Bragg peak is over half a perfect crystal's. Glassy ones have 0.15 to 0.4 of it, and some lie between.", "The hybrid's gaps of these glasses can miss those of real films by about 2 eV either way. Silica's is 9.9 eV against a measured 8.9 (Afanas'ev and Stesmans, 2000), and MgO's barriers on GaN are 2.3 eV for holes and 0.1 for electrons, against a measured 1.2 and 2.8 (Supardan and colleagues, 2019)."], "quench_ps": 13.8, "partly_crystallised": false, "density_g_cm3": 4.835, "optical_permittivity_zz": 3.233, "gap_ev": {"r2scan": 2.869, "hse06": 3.775, "dielectric_dependent_pbe0": 4.981, "dielectric_dependent_pbe0_with_vibrations": 4.475}, "cations": {"Ba": {"anions_around": 5.472, "median_bond_angstrom": 2.705}, "Si": {"anions_around": 4.0, "median_bond_angstrom": 1.64}}, "largest_force_left_ev_angstrom": 0.053, "structure_from_learned_potential": {"lattice_angstrom": [[12.937, 0.0, 0.0], [0.0, 12.937, 0.0], [0.0, 0.0, 12.937]], "sites_fractional": [["Ba", 0.0942, 0.1901, 0.965], ["Ba", 0.4006, 0.1623, 0.9396], ["Ba", 0.501, 0.6247, 0.5802], ["Ba", 0.5606, 0.7442, 0.3174], ["Ba", 0.8447, 0.2058, 0.1242], ["O", 0.9935, 0.8926, 0.2234], ["O", 0.5549, 0.2088, 0.4024], ["Ba", 0.9739, 0.2297, 0.3829], ["O", 0.1063, 0.6731, 0.5898], ["O", 0.072, 0.4146, 0.4077], ["O", 0.2582, 0.8429, 0.0416], ["O", 0.6481, 0.6231, 0.4421], ["O", 0.5647, 0.7676, 0.9378], ["Ba", 0.7197, 0.8105, 0.5637], ["O", 0.8953, 0.2437, 0.9381], ["O", 0.2848, 0.3247, 0.9909], ["O", 0.9607, 0.5487, 0.5241], ["O", 0.613, 0.3099, 0.2251], ["Ba", 0.4322, 0.4203, 0.8024], ["O", 0.4655, 0.2016, 0.2107], ["Ba", 0.7699, 0.4639, 0.6473], ["O", 0.0944, 0.0521, 0.3089], ["Ba", 0.6289, 0.9193, 0.029], ["O", 0.2641, 0.5241, 0.9275], ["Ba", 0.1883, 0.5341, 0.7205], ["O", 0.1071, 0.0902, 0.5079], ["Ba", 0.8808, 0.0324, 0.8487], ["Ba", 0.6485, 0.6193, 0.8516], ["O", 0.1233, 0.8933, 0.4452], ["O", 0.4186, 0.9559, 0.9692], ["Si", 0.516, 0.278, 0.3071], ["O", 0.6477, 0.1242, 0.1286], ["O", 0.3719, 0.624, 0.1748], ["Si", 0.5735, 0.2219, 0.1368], ["O", 0.3622, 0.9658, 0.172], ["Ba", 0.0011, 0.7336, 0.3735], ["Ba", 0.6921, 0.1207, 0.6076], ["Si", 0.3244, 0.95, 0.0526], ["O", 0.8923, 0.3392, 0.2485], ["O", 0.2499, 0.0524, 0.026], ["Ba", 0.9549, 0.4868, 0.9219], ["O", 0.6064, 0.7366, 0.6931], ["O", 0.1251, 0.4429, 0.0572], ["Si", 0.1501, 0.0128, 0.4193], ["Ba", 0.1915, 0.2071, 0.6455], ["Ba", 0.8595, 0.7774, 0.1267], ["Ba", 0.2633, 0.1279, 0.2119], ["O", 0.497, 0.2196, 0.7653], ["Ba", 0.4328, 0.4501, 0.0983], ["O", 0.5812, 0.4659, 0.6797], ["O", 0.9713, 0.6619, 0.9978], ["Ba", 0.2713, 0.8146, 0.271], ["O", 0.7672, 0.2539, 0.7072], ["O", 0.1435, 0.6558, 0.2686], ["O", 0.3501, 0.4856, 0.6271], ["O", 0.9111, 0.7376, 0.5896], ["O", 0.5086, 0.5224, 0.9414], ["Ba", 0.953, 0.2868, 0.7408], ["Ba", 0.1509, 0.6646, 0.0673], ["Ba", 0.0191, 0.4822, 0.2255], ["O", 0.4422, 0.3732, 0.3344], ["O", 0.5453, 0.2745, 0.0292], ["O", 0.7865, 0.4657, 0.8392], ["O", 0.3857, 0.1907, 0.5917], ["O", 0.0229, 0.8927, 0.7941], ["Ba", 0.4561, 0.037, 0.4599], ["Ba", 0.7702, 0.4981, 0.3503], ["Ba", 0.4941, 0.8752, 0.7802], ["Si", 0.9872, 0.6406, 0.6132], ["O", 0.8916, 0.0646, 0.2855], ["O", 0.8079, 0.9821, 0.6588], ["O", 0.8791, 0.6199, 0.2674], ["Si", 0.9949, 0.0167, 0.2298], ["O", 0.6832, 0.8505, 0.2005], ["O", 0.0685, 0.13, 0.78], ["O", 0.6021, 0.9115, 0.4322], ["O", 0.0179, 0.0874, 0.1281], ["O", 0.0845, 0.3961, 0.6142], ["Ba", 0.4003, 0.696, 0.9787], ["Ba", 0.4735, 0.3592, 0.5456], ["Ba", 0.6946, 0.3059, 0.8755], ["Ba", 0.2581, 0.7875, 0.5669], ["O", 0.8118, 0.8918, 0.958], ["O", 0.5088, 0.0427, 0.6567], ["O", 0.1316, 0.3781, 0.8616], ["O", 0.3686, 0.7176, 0.4201], ["O", 0.3199, 0.8034, 0.746], ["O", 0.272, 0.0231, 0.3914], ["Ba", 0.9032, 0.7584, 0.8383], ["Ba", 0.204, 0.9375, 0.8376], ["O", 0.9722, 0.589, 0.7265], ["Ba", 0.9905, 0.9392, 0.6135], ["Si", 0.0121, 0.4285, 0.517], ["Ba", 0.7008, 0.0077, 0.2976], ["Ba", 0.2955, 0.5519, 0.3443], ["Si", 0.4326, 0.1355, 0.6957], ["Si", 0.2029, 0.4179, 0.9603], ["O", 0.9074, 0.356, 0.5219], ["O", 0.3335, 0.0934, 0.7623]]}, "structure_after_r2scan": {"lattice_angstrom": [[13.493, 0.365, -0.045], [0.365, 12.207, 0.398], [-0.045, 0.398, 12.661]], "sites_fractional": [["Ba", 0.1099, 0.2026, 0.9276], ["Ba", 0.3891, 0.2045, 0.9275], ["Ba", 0.5183, 0.6793, 0.5732], ["Ba", 0.5667, 0.7337, 0.3114], ["Ba", 0.8514, 0.2002, 0.0891], ["O", 0.0257, 0.8618, 0.1873], ["O", 0.5899, 0.2307, 0.4291], ["Ba", 0.9394, 0.2021, 0.3699], ["O", 0.105, 0.6505, 0.5814], ["O", 0.0468, 0.3859, 0.4054], ["O", 0.2612, 0.8714, 0.0498], ["O", 0.6391, 0.5753, 0.4575], ["O", 0.5585, 0.8008, 0.9427], ["Ba", 0.7444, 0.8372, 0.5766], ["O", 0.9234, 0.2303, 0.9016], ["O", 0.2997, 0.3362, 0.0722], ["O", 0.9597, 0.528, 0.5432], ["O", 0.608, 0.3257, 0.2282], ["Ba", 0.3823, 0.5615, 0.8085], ["O", 0.4991, 0.1795, 0.2452], ["Ba", 0.7534, 0.488, 0.6257], ["O", 0.0983, 0.0359, 0.2789], ["Ba", 0.64, 0.9451, 0.0207], ["O", 0.2643, 0.545, 0.9953], ["Ba", 0.196, 0.4504, 0.6684], ["O", 0.0549, 0.0635, 0.4828], ["Ba", 0.9453, 0.994, 0.9149], ["Ba", 0.6442, 0.6476, 0.8592], ["O", 0.1357, 0.8723, 0.4328], ["O", 0.416, 0.9829, 0.9821], ["Si", 0.5308, 0.2795, 0.326], ["O", 0.6734, 0.1315, 0.1435], ["O", 0.4195, 0.6467, 0.2166], ["Si", 0.5831, 0.2201, 0.1516], ["O", 0.3554, 0.9868, 0.1887], ["Ba", 0.0226, 0.6995, 0.38], ["Ba", 0.647, 0.1286, 0.6094], ["Si", 0.3238, 0.982, 0.064], ["O", 0.8882, 0.3319, 0.2159], ["O", 0.2519, 0.0925, 0.0323], ["Ba", 0.9409, 0.4484, 0.9081], ["O", 0.6186, 0.7864, 0.6974], ["O", 0.114, 0.3989, 0.0209], ["Si", 0.1337, 0.0036, 0.4053], ["Ba", 0.1772, 0.162, 0.6015], ["Ba", 0.8547, 0.7624, 0.142], ["Ba", 0.267, 0.1743, 0.2183], ["O", 0.4933, 0.213, 0.745], ["Ba", 0.4447, 0.4582, 0.1177], ["O", 0.5541, 0.5111, 0.7109], ["O", 0.9569, 0.6233, 0.0241], ["Ba", 0.2589, 0.8183, 0.2667], ["O", 0.71, 0.291, 0.6797], ["O", 0.1604, 0.6314, 0.2697], ["O", 0.3419, 0.552, 0.5781], ["O", 0.9168, 0.7175, 0.6269], ["O", 0.5068, 0.5407, 0.9506], ["Ba", 0.8944, 0.2131, 0.6981], ["Ba", 0.1239, 0.7027, 0.0434], ["Ba", 0.0221, 0.4747, 0.2017], ["O", 0.4393, 0.3654, 0.3423], ["O", 0.5386, 0.2663, 0.0401], ["O", 0.776, 0.4922, 0.8273], ["O", 0.3407, 0.2679, 0.6145], ["O", 0.0536, 0.8301, 0.8651], ["Ba", 0.4393, 0.9919, 0.419], ["Ba", 0.769, 0.4662, 0.3334], ["Ba", 0.4806, 0.909, 0.7807], ["Si", 0.9996, 0.615, 0.6303], ["O", 0.9026, 0.029, 0.2499], ["O", 0.8291, 0.0179, 0.6295], ["O", 0.8861, 0.6039, 0.2823], ["Si", 0.0096, 0.993, 0.1971], ["O", 0.682, 0.8521, 0.1977], ["O", 0.0733, 0.0693, 0.7515], ["O", 0.6133, 0.8959, 0.4385], ["O", 0.018, 0.0686, 0.0871], ["O", 0.0473, 0.3326, 0.6133], ["Ba", 0.4154, 0.7297, 0.0257], ["Ba", 0.4907, 0.3902, 0.5677], ["Ba", 0.6271, 0.3603, 0.8452], ["Ba", 0.2635, 0.7558, 0.5767], ["O", 0.8121, 0.8704, 0.9569], ["O", 0.4535, 0.0722, 0.6032], ["O", 0.2491, 0.3782, 0.8685], ["O", 0.3868, 0.7891, 0.4267], ["O", 0.3441, 0.7773, 0.7636], ["O", 0.2405, 0.057, 0.4142], ["Ba", 0.9018, 0.7219, 0.8501], ["Ba", 0.2167, 0.9259, 0.842], ["O", 0.0156, 0.5516, 0.7449], ["Ba", 0.9996, 0.9241, 0.6332], ["Si", 0.9864, 0.3981, 0.5139], ["Ba", 0.7166, 0.9996, 0.3082], ["Ba", 0.3202, 0.5493, 0.3608], ["Si", 0.4022, 0.1635, 0.6782], ["Si", 0.2294, 0.4191, 0.9903], ["O", 0.8763, 0.3487, 0.5039], ["O", 0.3233, 0.1006, 0.7564]]}, "run_times": ["r²SCAN and HSE06 on the channel's crystal in our DFT code (4 atoms): 11 s on 16 vCPUs (Intel Xeon).", "melt and quench of the insulator on the channel with PET-MAD, 10 runs (276 atoms): 1,271 to 3,115 s each on 16 vCPUs (AMD EPYC).", "r²SCAN relaxation of the stack in our DFT code, 10 runs (366 atoms): 627 to 1,611 s each on 16 vCPUs (Intel Xeon).", "melt, quench and vibrations of the glass with PET-MAD, on its energy's gradient, 6 runs (99 atoms): 2,993 to 3,526 s each on 4 vCPUs (AMD EPYC).", "r²SCAN relaxation of the glass in our DFT code, 6 runs (99 atoms): 310 to 1,284 s each on 16 vCPUs (AMD EPYC, Intel Xeon).", "levels of the glass in our DFT code, once with HSE06 and twice with dielectric-dependent PBE0, 6 runs (99 atoms): 324 to 352 s each on 16 vCPUs (AMD EPYC)."]}